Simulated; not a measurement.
{"subject": "Diffusion of Ni in place of Al, with one Al vacancy, along the Σ3 (112)[1-10] symmetric tilt boundary of RhAl (CsCl type)", "series": ["Vacancies, alone or with a guest, diffusing along the Σ3 (112)[1-10] symmetric tilt boundary of RhAl (CsCl type), in which the moving element changes", "Diffusion of Ni in place of Al, with one Al vacancy, along grain boundaries of RhAl (CsCl type), in which the boundary changes"], "method": "Plane-wave PAW r²SCAN, at a cutoff of 480 eV, with no spin–orbit coupling, zero-point energy, tunnelling or entropy. The periodic cell has 192 sites and one defect, 9.9 Å from its images. Its size is fixed, as are the atoms at its second boundary, 14.8 Å away. The perfect crystal's cell has 128 sites, and meshes that are about as dense. The perfect crystal's lowest form was also relaxed in r²SCAN in a cell of 432 sites. That changes its lowest energy by -0.16 eV in r²SCAN, and the segregation energies count from there. PBEsol and RPBE take r²SCAN's change. The perfect crystal's barriers are still the smaller cell's. A learned potential proposed the defect's forms and the hops between them, some of several atoms at once, within about 4.5 Å of the boundary. An optimiser of ours then relaxed on r²SCAN's forces the forms that might be lowest, and the forms and saddles of the lowest routes, aiming at 0.03 eV/Å, on 4 k-points and with a Gaussian smearing of 0.25 eV. It passed by those of the host's hops that the potential, corrected by the case's DFT results, put about 0.3 eV or more under their route's top. Hops in which atoms pass from site to site in a ring round the cell, or that take an antisite about half its width from the rest of the defect, were left out. Each relaxed hop was traced from end to end, in steps that move no atom by more than about 1 Å, so a short one may have no points but its ends and its top. No frequencies were calculated. Each energy is a single point on 22 k-points, with a search for lower electronic states, extrapolated from a smearing of 0.15 eV. There the program solves a few k-points and interpolates to the rest, and the search's trials take a coarser mesh. The other methods are such single points on r²SCAN's deciding structures, on 22 k-points, scaled to their own volume of RhAl: PBEsol (360 eV, lengths × 0.9977) and RPBE (360 eV, lengths × 1.0142). Lengths, charges and moments are r²SCAN's. A route is a chain of hops that carries Ni on without end, at least partly along the named direction, and its migration barrier is its highest point over that defect's lowest form. A guest and its vacancy or extra atom travel together, within about half the cell's width, so routes on which they part are left out. Of the host's atoms only Al was sent from site to site, so forms and routes with antisites weren't sought, though any that turned up count. They could raise or lower the barrier. Each migration barrier counts from the lowest state in its own cell, so where the boundary binds the mover it can have a higher one than the crystal and still carry more.", "known_errors": "In random cases without a gap, a second search, twice as hard and on another potential, changed the easiest direction's value by 0.03 eV on average (2% of the mean value), and by over 0.1 eV in 4 of 32, and the other direction's by 0.02 eV on average (1% of the mean value), and by over 0.1 eV in 3 of 32. In tests, mostly of metals' grain boundaries, a new search in a cell of about twice the area changed the easiest direction's value by 0.15 eV on average (8% of the mean value), and by over 0.1 eV in 7 of 12, and the other direction's by 0.13 eV on average (6% of the mean value), and by over 0.1 eV in 3 of 11. One ordered boundary or interface at 0 K isn't a real one, which is more disordered and has many routes. ", "lab_check": "Too few measurements could be compared to pass or fail our migration barriers in conducting compounds. The mean error of r²SCAN was 1.56 eV for 3 loosely measured activation energies of guests in films of TiN (205% of their size, with all of ours too high). Such measurements disagree widely, and a film may have open gaps between its grains.", "clean_boundary": {"method": "r²SCAN", "crystal": "CsCl type", "sigma": 3, "disorientation_deg": 60.0, "energy_J_m2": 0.646, "excess_volume_A": 0.18, "work_of_separation_J_m2": 3.93, "roomiest_hole_radius_A": 1.9, "roomiest_hole_radius_in_the_bulk_A": 1.67, "repeat_in_coincidence_cells": 1, "found_by": "A search of 1,212 trials on interatomic potentials, ranked by the learned PET-MAD, varied the grains' slide, the boundary's number of atoms and its repeat, at the crystal's composition. r²SCAN relaxed the lowest candidates, and this is the lowest of those that ended soundly, or the simplest that ties with it."}, "doubts": ["Some of these results are doubtful; see the notes after them."], "in_the_perfect_crystal": [{"defect": "Ni in place of Al, with one Al vacancy", "searched": {"PET-MAD": {"starts": 20, "forms": 5, "paths": 6}, "r²SCAN": {"forms": 5, "paths": 1}}, "forms": [{"form": "A", "Ni": {"neighbours_A": {"Rh": [2.59, 2.6, 2.6, 2.6, 2.6, 2.6, 2.6, 2.6], "Al": [2.93, 2.93, 2.93, 2.94, 2.95, 2.95]}, "next_atom_beyond_those_A": 4.2, "Voronoi_volume_A3": 13.3, "from_the_nearest_Al_site_A": 0.0, "Bader_charge_e": 0.16, "moment_muB": 0.82}, "emptiest_Al_site_before_it_was_emptied": {"neighbours_A": {"Rh": [2.58, 2.58, 2.58, 2.58, 2.58, 2.58, 2.58, 2.58], "Al": [2.98, 2.98, 2.98, 2.98, 2.98, 2.98]}, "next_atom_beyond_those_A": 4.21, "Voronoi_volume_A3": 13.2}, "nearest_atom_to_that_site_now_A": 2.58, "Ni_to_that_A": 6.66, "over_the_lowest_form_eV": {"r²SCAN": 0.0}}, {"form": "B", "Ni": {"neighbours_A": {"Rh": [2.57, 2.59, 2.6, 2.6, 2.61, 2.61, 2.61, 2.62], "Al": [2.92, 2.92, 2.92, 2.95, 2.95, 2.95]}, "next_atom_beyond_those_A": 4.19, "Voronoi_volume_A3": 13.3, "from_the_nearest_Al_site_A": 0.03, "Bader_charge_e": 0.17, "moment_muB": 0.85}, "emptiest_Al_site_before_it_was_emptied": {"neighbours_A": {"Rh": [2.58, 2.58, 2.58, 2.58, 2.58, 2.58, 2.58, 2.58], "Al": [2.98, 2.98, 2.98, 2.98, 2.98, 2.98]}, "next_atom_beyond_those_A": 4.21, "Voronoi_volume_A3": 13.2}, "nearest_atom_to_that_site_now_A": 2.56, "Ni_to_that_A": 5.13, "over_the_lowest_form_eV": {"r²SCAN": 0.03}}, {"form": "C", "Ni": {"neighbours_A": {"Rh": [2.59, 2.59, 2.59, 2.59, 2.59, 2.59, 2.59, 2.59], "Al": [2.93, 2.93, 2.93, 2.93, 3.0, 3.0]}, "next_atom_beyond_those_A": 4.2, "Voronoi_volume_A3": 13.2, "from_the_nearest_Al_site_A": 0.0, "Bader_charge_e": 0.18, "moment_muB": 0.89}, "emptiest_Al_site_before_it_was_emptied": {"neighbours_A": {"Rh": [2.58, 2.58, 2.58, 2.58, 2.58, 2.58, 2.58, 2.58], "Al": [2.98, 2.98, 2.98, 2.98, 2.98, 2.98]}, "next_atom_beyond_those_A": 4.21, "Voronoi_volume_A3": 13.2}, "nearest_atom_to_that_site_now_A": 2.58, "Ni_to_that_A": 5.96, "over_the_lowest_form_eV": {"r²SCAN": 0.07}}, {"form": "D", "Ni": {"neighbours_A": {"Rh": [2.57, 2.57, 2.57, 2.58, 2.61, 2.61, 2.61, 2.61], "Al": [2.92, 2.92, 2.92, 2.92, 2.97]}, "next_atom_beyond_those_A": 4.15, "Voronoi_volume_A3": 13.5, "from_the_nearest_Al_site_A": 0.03, "Bader_charge_e": 0.18, "moment_muB": 0.95}, "emptiest_Al_site_before_it_was_emptied": {"neighbours_A": {"Rh": [2.58, 2.58, 2.58, 2.58, 2.58, 2.58, 2.58, 2.58], "Al": [2.98, 2.98, 2.98, 2.98, 2.98, 2.98]}, "next_atom_beyond_those_A": 4.21, "Voronoi_volume_A3": 13.2}, "nearest_atom_to_that_site_now_A": 2.57, "Ni_to_that_A": 2.95, "over_the_lowest_form_eV": {"r²SCAN": 0.23}}], "main_hops": [{"hop": 1, "between_forms": ["D", "D"], "atoms_that_move_A": [["Ni", 2.93]], "Ni_at_the_top": {"neighbours_A": {"Rh": [2.32, 2.33, 2.33, 2.33]}, "next_atom_beyond_those_A": 3.27, "Voronoi_volume_A3": 17.3, "Bader_charge_e": 0.3, "moment_muB": 1.13}, "top_over_its_two_ends_eV": {"r²SCAN": [2.48, 2.48]}, "top_over_the_lowest_form_eV": {"r²SCAN": 2.71}}], "lowest_route_in_any_direction": {"hops_in_a_repeat": 5, "repeat_A": 2.98, "highest_hop": 1, "migration_barrier_eV": {"r²SCAN": 2.71, "PBEsol": 3.02, "RPBE": 2.67}}}], "at_the_boundary": [{"defect": "Ni in place of Al, with one Al vacancy", "searched": {"PET-MAD": {"starts": 76, "forms": 68, "paths": 179}, "r²SCAN": {"forms": 20, "paths": 12, "further_tops_looked_at": 6}}, "forms": [{"form": "A", "Ni": {"height_A": 1.16, "neighbours_A": {"Al": [2.39, 2.88, 2.88, 2.97, 2.97, 3.04], "Rh": [2.6, 2.63, 2.64, 2.64, 2.65, 2.65, 2.73]}, "next_atom_beyond_those_A": 3.58, "Voronoi_volume_A3": 13.7, "from_the_nearest_Al_site_A": 0.19, "Bader_charge_e": -0.16, "moment_muB": 0.65}, "emptiest_Al_site_before_it_was_emptied": {"height_A": 1.34, "neighbours_A": {"Rh": [2.56, 2.56, 2.56, 2.57, 2.6, 2.64, 2.64], "Al": [2.68, 2.93, 2.93, 2.96, 3.03, 3.03]}, "next_atom_beyond_those_A": 3.73, "Voronoi_volume_A3": 13.7}, "nearest_atom_to_that_site_now_A": 2.33, "Ni_to_that_A": 5.69, "over_the_lowest_form_eV": {"r²SCAN": 0.0}}, {"form": "B", "Ni": {"height_A": 1.17, "neighbours_A": {"Al": [2.4, 2.84, 2.87, 2.98, 2.98, 3.0], "Rh": [2.6, 2.6, 2.6, 2.63, 2.63, 2.65, 2.73]}, "next_atom_beyond_those_A": 3.57, "Voronoi_volume_A3": 13.5, "from_the_nearest_Al_site_A": 0.18, "Bader_charge_e": -0.14, "moment_muB": 0.63}, "emptiest_Al_site_before_it_was_emptied": {"height_A": 1.34, "neighbours_A": {"Rh": [2.56, 2.56, 2.56, 2.57, 2.6, 2.64, 2.64], "Al": [2.68, 2.93, 2.93, 2.96, 3.03, 3.03]}, "next_atom_beyond_those_A": 3.73, "Voronoi_volume_A3": 13.7}, "nearest_atom_to_that_site_now_A": 2.33, "Ni_to_that_A": 4.23, "over_the_lowest_form_eV": {"r²SCAN": 0.08}}, {"form": "C", "Ni": {"height_A": 1.19, "neighbours_A": {"Al": [2.39, 2.9, 2.94, 3.0, 3.0], "Rh": [2.58, 2.61, 2.61, 2.65, 2.65, 2.65, 2.71]}, "next_atom_beyond_those_A": 3.6, "Voronoi_volume_A3": 14.1, "from_the_nearest_Al_site_A": 0.16, "Bader_charge_e": -0.13, "moment_muB": 0.72}, "emptiest_Al_site_before_it_was_emptied": {"height_A": 0.0, "neighbours_A": {"Rh": [2.57, 2.59, 2.65, 2.65, 2.66, 2.66, 2.66, 2.66], "Al": [3.03, 3.03, 3.03, 3.03, 3.03, 3.03]}, "next_atom_beyond_those_A": 4.21, "Voronoi_volume_A3": 14.2}, "nearest_atom_to_that_site_now_A": 2.6, "Ni_to_that_A": 2.92, "over_the_lowest_form_eV": {"r²SCAN": 0.81}}, {"form": "D", "Ni": {"height_A": 0.03, "neighbours_A": {"Rh": [2.62, 2.62, 2.64, 2.66, 2.67, 2.68, 2.68, 2.69], "Al": [2.76, 2.92, 2.97, 3.0, 3.04]}, "next_atom_beyond_those_A": 4.11, "Voronoi_volume_A3": 14.3, "from_the_nearest_Al_site_A": 0.07, "Bader_charge_e": 0.21, "moment_muB": 1.14}, "emptiest_Al_site_before_it_was_emptied": {"height_A": 1.34, "neighbours_A": {"Rh": [2.56, 2.56, 2.56, 2.57, 2.6, 2.64, 2.64], "Al": [2.68, 2.93, 2.93, 2.96, 3.03, 3.03]}, "next_atom_beyond_those_A": 3.73, "Voronoi_volume_A3": 13.7}, "nearest_atom_to_that_site_now_A": 2.2, "Ni_to_that_A": 3.0, "over_the_lowest_form_eV": {"r²SCAN": 0.84}}, {"form": "E", "Ni": {"height_A": 0.02, "neighbours_A": {"Rh": [2.6, 2.63, 2.64, 2.67, 2.67, 2.68, 2.69, 2.7], "Al": [2.95, 2.95, 2.97, 2.98, 3.01, 3.04]}, "next_atom_beyond_those_A": 4.17, "Voronoi_volume_A3": 14.2, "from_the_nearest_Al_site_A": 0.04, "Bader_charge_e": 0.25, "moment_muB": 1.12}, "emptiest_Al_site_before_it_was_emptied": {"height_A": 2.48, "neighbours_A": {"Rh": [2.53, 2.53, 2.57, 2.59, 2.62, 2.62, 2.62, 2.62], "Al": [2.93, 2.93, 2.99, 2.99, 3.01, 3.03]}, "next_atom_beyond_those_A": 4.21, "Voronoi_volume_A3": 13.3}, "nearest_atom_to_that_site_now_A": 2.52, "Ni_to_that_A": 4.18, "over_the_lowest_form_eV": {"r²SCAN": 1.13}}, {"form": "F", "Ni": {"height_A": 1.44, "neighbours_A": {"Al": [2.42, 2.43, 2.47, 2.66, 2.74], "Rh": [2.51, 2.71, 2.79, 2.9, 2.99, 3.02, 3.08]}, "next_atom_beyond_those_A": 3.57, "Voronoi_volume_A3": 14.6, "from_the_nearest_Al_site_A": 2.34, "Bader_charge_e": -0.7, "moment_muB": -0.0}, "antisites": ["Ni on Rh, 2.5 Å from the empty site", "Rh on Al, 4.2 Å from the empty site"], "element_of_the_empty_site": "Al", "emptiest_Al_site_before_it_was_emptied": {"height_A": 1.34, "neighbours_A": {"Rh": [2.56, 2.56, 2.56, 2.57, 2.6, 2.64, 2.64], "Al": [2.68, 2.93, 2.93, 2.96, 3.03, 3.03]}, "next_atom_beyond_those_A": 3.73, "Voronoi_volume_A3": 13.7}, "nearest_atom_to_that_site_now_A": 0.48, "Ni_to_that_A": 2.82, "host_atoms_well_off_their_sites": 1, "over_the_lowest_form_eV": {"r²SCAN": 1.2}}, {"form": "G", "Ni": {"height_A": 1.53, "neighbours_A": {"Al": [2.44, 2.44, 2.49, 2.71, 2.71], "Rh": [2.48, 2.77, 2.79, 2.9, 2.9, 3.04, 3.04]}, "next_atom_beyond_those_A": 3.7, "Voronoi_volume_A3": 14.6, "from_the_nearest_Al_site_A": 2.4, "Bader_charge_e": -0.66, "moment_muB": -0.0}, "antisites": ["Ni on Rh, 2.5 Å from the empty site", "Rh on Al, 3.0 Å from the empty site"], "element_of_the_empty_site": "Al", "emptiest_Al_site_before_it_was_emptied": {"height_A": 1.34, "neighbours_A": {"Rh": [2.56, 2.56, 2.56, 2.57, 2.6, 2.64, 2.64], "Al": [2.68, 2.93, 2.93, 2.96, 3.03, 3.03]}, "next_atom_beyond_those_A": 3.73, "Voronoi_volume_A3": 13.7}, "nearest_atom_to_that_site_now_A": 0.43, "Ni_to_that_A": 2.72, "host_atoms_well_off_their_sites": 1, "over_the_lowest_form_eV": {"r²SCAN": 1.29}}, {"form": "H", "Ni": {"height_A": 1.37, "neighbours_A": {"Al": [2.47, 2.47, 2.5, 2.63, 2.63], "Rh": [2.64, 2.66, 2.89, 2.89, 2.96, 3.15, 3.15]}, "next_atom_beyond_those_A": 3.67, "Voronoi_volume_A3": 14.8, "from_the_nearest_Al_site_A": 2.5, "Bader_charge_e": -0.77, "moment_muB": -0.0}, "antisites": ["Ni on Rh, 2.5 Å from the empty site", "Rh on Al, 4.2 Å from the empty site"], "element_of_the_empty_site": "Al", "emptiest_Al_site_before_it_was_emptied": {"height_A": 1.34, "neighbours_A": {"Rh": [2.56, 2.56, 2.56, 2.57, 2.6, 2.64, 2.64], "Al": [2.68, 2.93, 2.93, 2.96, 3.03, 3.03]}, "next_atom_beyond_those_A": 3.73, "Voronoi_volume_A3": 13.7}, "nearest_atom_to_that_site_now_A": 0.28, "Ni_to_that_A": 2.57, "host_atoms_well_off_their_sites": 1, "over_the_lowest_form_eV": {"r²SCAN": 1.29}}, {"form": "I", "Ni": {"height_A": 3.53, "neighbours_A": {"Rh": [2.56, 2.56, 2.57, 2.64, 2.64, 2.66, 2.79], "Al": [2.72, 2.72, 2.76, 3.06, 3.08, 3.08]}, "next_atom_beyond_those_A": 4.03, "Voronoi_volume_A3": 14.3, "from_the_nearest_Al_site_A": 0.22, "Bader_charge_e": 0.06, "moment_muB": 0.86}, "antisites": ["Rh on Al, 2.6 Å from the empty site"], "element_of_the_empty_site": "Rh", "emptiest_Al_site_before_it_was_emptied": {"height_A": 1.34, "neighbours_A": {"Rh": [2.56, 2.56, 2.56, 2.57, 2.6, 2.64, 2.64], "Al": [2.68, 2.93, 2.93, 2.96, 3.03, 3.03]}, "next_atom_beyond_those_A": 3.73, "Voronoi_volume_A3": 13.7}, "nearest_atom_to_that_site_now_A": 0.25, "Ni_to_that_A": 3.97, "host_atoms_well_off_their_sites": 1, "over_the_lowest_form_eV": {"r²SCAN": 1.54}}], "main_hops": [{"hop": 1, "between_forms": ["I", "H"], "atoms_that_move_A": [["Ni", 2.28]], "Ni_at_the_top": {"height_A": 2.58, "neighbours_A": {"Al": [2.43, 2.43, 2.51], "Rh": [2.52, 2.52, 2.56]}, "next_atom_beyond_those_A": 3.1, "Voronoi_volume_A3": 15.9, "Bader_charge_e": -0.47, "moment_muB": 0.71}, "top_over_its_two_ends_eV": {"r²SCAN": [0.63, 0.88]}, "top_over_the_lowest_form_eV": {"r²SCAN": 2.17}}, {"hop": 2, "between_forms": ["D", "C"], "atoms_that_move_A": [["Ni", 2.89]], "Ni_at_the_top": {"height_A": 0.48, "neighbours_A": {"Al": [2.27], "Rh": [2.37, 2.43, 2.49, 2.6]}, "next_atom_beyond_those_A": 3.06, "Voronoi_volume_A3": 17.3, "Bader_charge_e": -0.12, "moment_muB": 0.96}, "top_over_its_two_ends_eV": {"r²SCAN": [1.39, 1.42]}, "top_over_the_lowest_form_eV": {"r²SCAN": 2.22}}, {"hop": 3, "between_forms": ["D", "E"], "atoms_that_move_A": [["Al", 2.79]], "Al_at_the_top": {"height_A": 1.75, "neighbours_A": {"Rh": [2.31, 2.32, 2.33, 2.38]}, "next_atom_beyond_those_A": 3.07, "Voronoi_volume_A3": 17.1, "Bader_charge_e": 1.99, "moment_muB": -0.0}, "top_over_its_two_ends_eV": {"r²SCAN": [1.67, 1.38]}, "top_over_the_lowest_form_eV": {"r²SCAN": 2.51}}, {"hop": 4, "between_forms": ["F", "G"], "atoms_that_move_A": [["Al", 2.89]], "Al_at_the_top": {"height_A": 2.8, "neighbours_A": {"Ni": [2.21], "Rh": [2.29, 2.37, 2.45]}, "next_atom_beyond_those_A": 2.86, "Voronoi_volume_A3": 17.0, "Bader_charge_e": 2.0, "moment_muB": 0.0}, "top_over_its_two_ends_eV": {"r²SCAN": [1.78, 1.69]}, "top_over_the_lowest_form_eV": {"r²SCAN": 2.98}}], "lowest_route_along_[1-10]": {"hops_in_a_repeat": 6, "repeat_A": {"[1-10]": 4.21, "[11-1]": 0.0}, "highest_hop": 3, "migration_barrier_eV": {"r²SCAN": 2.51, "PBEsol": 2.58, "RPBE": 2.31}}, "lowest_route_along_[11-1]": {"hops_in_a_repeat": 19, "repeat_A": {"[1-10]": 0.0, "[11-1]": 5.16}, "highest_hop": 4, "migration_barrier_eV": {"r²SCAN": 2.98, "PBEsol": 2.89, "RPBE": 2.64}}}], "result": {"in the perfect crystal": {"migration_barrier_eV": {"r²SCAN": 2.71, "PBEsol": 3.02, "RPBE": 2.67}}, "along [1-10]": {"migration_barrier_eV": {"r²SCAN": 2.51, "PBEsol": 2.58, "RPBE": 2.31}}, "along [11-1]": {"migration_barrier_eV": {"r²SCAN": 2.98, "PBEsol": 2.89, "RPBE": 2.64}}, "segregation_energy_eV_negative_if_bound": {"r²SCAN": 0.11, "PBEsol": 0.06, "RPBE": 0.11}, "easiest_top_over_the_lowest_state_in_the_perfect_crystal_eV": {"r²SCAN": 2.61, "PBEsol": 2.64, "RPBE": 2.42}, "easiest_direction_less_the_perfect_crystal_eV": {"r²SCAN": -0.2, "PBEsol": -0.44, "RPBE": -0.36}, "agreement": "The methods agree on the sign. In r²SCAN, PBEsol and RPBE the migration barrier is lower along the boundary. They span 0.24 eV, or 55% of the largest.", "with_the_segregation_energy_counted": {"about": "That difference plus the segregation energy is the change in the activation energy of the flux that this defect carries, while it's dilute and in equilibrium with the perfect crystal. A strongly bound one soon fills its sites, and then gains less. Another defect may carry more.", "easiest_direction_less_the_perfect_crystal_eV": {"r²SCAN": -0.1, "PBEsol": -0.38, "RPBE": -0.25}, "agreement": "The methods agree on the sign. In r²SCAN, PBEsol and RPBE that flux has a lower activation energy along the boundary. They span 0.28 eV, or 74% of the largest."}, "log10_rates": {"about": "The common logarithm of (kT/h) exp(−E/kT), per second, with that migration barrier as E. The prefactor is assumed, and entropies and correlation are left out, so it may be off by a few powers of ten. It's for a defect that is already there.", "at_100_C": {"easiest direction": {"r²SCAN": -21.0, "PBEsol": -22.0, "RPBE": -18.3, "spread": 3.7}, "perfect crystal": {"r²SCAN": -23.7, "PBEsol": -27.9, "RPBE": -23.2, "spread": 4.7}}, "at_400_C": {"easiest direction": {"r²SCAN": -5.6, "PBEsol": -6.2, "RPBE": -4.1, "spread": 2.1}, "perfect crystal": {"r²SCAN": -7.1, "PBEsol": -9.5, "RPBE": -6.8, "spread": 2.7}}}}, "structures": {"of": "Ni in place of Al, with one Al vacancy, at the boundary, relaxed in r²SCAN", "cell_A": [[8.4246, 5.159, 0.0], [-8.4246, 5.159, 0.0], [0.0, 0.0, 29.5467]], "boundary_at_z_A": 14.77, "symbols": "Rh Rh Rh Rh Rh Rh Rh Rh Rh Rh Rh Rh Al Al Al Al Al Al Al Al Al Al Al Al Rh Rh Rh Rh Rh Rh Rh Rh Rh Rh Rh Rh Rh Rh Rh Rh Rh Rh Rh Rh Rh Rh Rh Rh Rh Rh Rh Rh Rh Rh Rh Rh Rh Rh Rh Rh Rh Rh Rh Rh Rh Rh Rh Rh Rh Rh Rh Rh Rh Rh Rh Rh Rh Rh Rh Rh Rh Rh Rh Rh Rh Rh Rh Rh Rh Rh Rh Rh Rh Rh Rh Rh Rh Rh Rh Rh Rh Rh Rh Rh Rh Rh Rh Rh Al Al Al Al Al Al Al Al Al Al Al Al Al Al Al Al Al Al Al Al Al Al Al Al Al Al Al Al Al Al Al Al Al Al Al Al Al Al Al Al Al Al Al Al Al Al Al Al Al Al Al Al Al Al Al Al Al Al Al Al Al Al Al Al Al Al Al Al Al Al Al Al Al Al Al Al Al Al Al Al Al Al Ni", "lowest_form_A": [[-2.11, 7.79, 0.0], [-4.21, 9.49, 1.37], [-4.21, 9.49, 28.17], [2.11, 2.63, 0.0], [0.0, 4.33, 1.37], [0.0, 4.33, 28.17], [2.11, 7.79, 0.0], [0.0, 9.49, 1.37], [0.0, 9.49, 28.17], [6.32, 7.79, 0.0], [4.21, 9.49, 1.37], [4.21, 9.49, 28.17], [-2.11, 5.2, 0.0], [-4.21, 6.93, 1.34], [-4.21, 6.93, 28.21], [2.11, 0.04, 0.0], [0.0, 1.77, 1.34], [0.0, 1.77, 28.21], [2.11, 5.2, 0.0], [0.0, 6.93, 1.34], [0.0, 6.93, 28.21], [6.32, 5.2, 0.0], [4.21, 6.93, 1.34], [4.21, 6.93, 28.21], [-2.1, 6.05, 2.52], [-4.21, 7.75, 3.78], [-2.1, 9.47, 4.97], [-4.21, 6.02, 6.2], [-2.1, 7.74, 7.4], [-4.21, 9.47, 8.62], [-2.1, 6.01, 9.84], [-4.2, 7.73, 11.03], [-2.1, 9.44, 12.26], [-4.2, 5.98, 13.44], [-2.03, 7.66, 14.79], [-4.21, 6.02, 16.13], [-2.1, 9.43, 17.27], [-4.21, 7.73, 18.52], [-2.11, 6.01, 19.72], [-4.21, 9.46, 20.93], [-2.1, 7.74, 22.15], [-4.21, 6.02, 23.36], [-2.1, 9.47, 24.58], [-4.21, 7.75, 25.76], [-2.1, 6.05, 27.03], [2.11, 0.9, 2.52], [0.0, 2.59, 3.78], [2.11, 4.31, 4.97], [0.0, 0.86, 6.19], [2.11, 2.58, 7.4], [0.01, 4.3, 8.62], [2.11, 0.85, 9.84], [0.01, 2.56, 11.01], [2.11, 4.29, 12.26], [0.02, 0.84, 13.4], [2.04, 2.5, 14.79], [-0.01, 0.84, 16.13], [2.12, 4.27, 17.27], [0.01, 2.55, 18.54], [2.12, 0.85, 19.72], [0.0, 4.29, 20.93], [2.11, 2.58, 22.15], [0.0, 0.86, 23.36], [2.11, 4.31, 24.58], [0.0, 2.59, 25.76], [2.11, 0.89, 27.03], [2.11, 6.06, 2.52], [0.0, 7.75, 3.78], [2.11, 9.47, 4.97], [0.0, 6.02, 6.19], [2.11, 7.74, 7.4], [0.0, 9.46, 8.62], [2.11, 6.01, 9.83], [0.01, 7.72, 11.01], [2.13, 9.43, 12.29], [-0.0, 6.0, 13.4], [2.0, 7.67, 14.74], [0.02, 6.0, 16.13], [2.11, 9.43, 17.28], [0.0, 7.71, 18.54], [2.1, 6.0, 19.71], [0.01, 9.45, 20.93], [2.11, 7.74, 22.14], [0.0, 6.02, 23.36], [2.11, 9.47, 24.58], [0.0, 7.75, 25.76], [2.11, 6.05, 27.03], [6.32, 6.06, 2.52], [4.21, 7.75, 3.78], [6.32, 9.47, 4.97], [4.22, 6.02, 6.19], [6.32, 7.74, 7.4], [4.22, 9.46, 8.62], [6.32, 6.01, 9.83], [4.22, 7.74, 11.04], [6.31, 9.43, 12.29], [4.22, 6.03, 13.4], [6.43, 7.67, 14.74], [4.22, 6.02, 16.1], [6.33, 9.43, 17.28], [4.22, 7.72, 18.52], [6.34, 6.0, 19.71], [4.22, 9.46, 20.93], [6.32, 7.74, 22.14], [4.22, 6.02, 23.35], [6.32, 9.47, 24.58], [4.21, 7.75, 25.76], [6.32, 6.05, 27.03], [-2.1, 8.62, 2.49], [-4.21, 5.18, 3.74], [-2.1, 6.89, 4.96], [-4.21, 8.61, 6.19], [-2.1, 5.16, 7.41], [-4.21, 6.88, 8.64], [-2.1, 8.59, 9.86], [-4.21, 10.29, 11.09], [-2.14, 6.89, 12.34], [-2.14, 10.25, 14.75], [-4.21, 8.56, 16.01], [-2.1, 6.85, 17.24], [-4.21, 10.31, 18.45], [-2.1, 8.59, 19.69], [-4.21, 6.87, 20.92], [-2.1, 5.16, 22.14], [-4.21, 8.61, 23.35], [-2.1, 6.88, 24.59], [-4.21, 5.18, 25.81], [-2.1, 8.62, 27.06], [2.11, 3.46, 2.49], [0.0, 0.02, 3.74], [2.11, 1.73, 4.96], [0.0, 3.45, 6.19], [2.11, 0.0, 7.41], [0.01, 1.71, 8.62], [2.12, 3.43, 9.86], [0.0, 5.14, 11.07], [2.16, 1.73, 12.34], [0.02, 3.42, 13.44], [2.15, 5.09, 14.75], [0.0, 3.41, 16.11], [2.12, 1.7, 17.24], [-0.01, 5.12, 18.47], [2.11, 3.43, 19.69], [0.01, 1.7, 20.93], [2.11, -0.0, 22.14], [0.0, 3.44, 23.36], [2.11, 1.73, 24.59], [0.0, 0.02, 25.81], [2.11, 3.46, 27.06], [2.11, 8.62, 2.49], [0.0, 5.18, 3.74], [2.11, 6.89, 4.96], [0.0, 8.61, 6.19], [2.11, 5.16, 7.41], [0.0, 6.87, 8.62], [2.12, 8.59, 9.86], [0.01, 10.29, 11.07], [2.12, 6.87, 12.3], [-0.0, 8.58, 13.44], [2.11, 10.25, 14.81], [0.01, 8.57, 16.11], [2.15, 6.89, 17.21], [0.03, 10.28, 18.47], [2.12, 8.59, 19.68], [0.0, 6.86, 20.93], [2.11, 5.16, 22.13], [0.0, 8.6, 23.35], [2.11, 6.88, 24.59], [0.0, 5.18, 25.81], [2.11, 8.62, 27.06], [6.32, 8.62, 2.49], [4.21, 5.18, 3.74], [6.32, 6.89, 4.96], [4.22, 8.61, 6.19], [6.32, 5.16, 7.41], [4.22, 6.88, 8.64], [6.32, 8.59, 9.86], [4.22, 10.3, 11.09], [6.32, 6.87, 12.3], [4.22, 8.56, 13.78], [6.33, 10.25, 14.81], [6.29, 6.89, 17.21], [4.22, 10.27, 18.44], [6.32, 8.59, 19.68], [4.22, 6.88, 20.89], [6.32, 5.16, 22.13], [4.22, 8.6, 23.35], [6.32, 6.88, 24.59], [4.21, 5.18, 25.81], [6.32, 8.62, 27.06], [-4.21, 8.6, 13.62]], "top_of_the_easiest_route_A": [[-2.11, 7.79, 0.0], [-4.21, 9.49, 1.37], [-4.21, 9.49, 28.17], [2.11, 2.63, 0.0], [0.0, 4.33, 1.37], [0.0, 4.33, 28.17], [2.11, 7.79, 0.0], [0.0, 9.49, 1.37], [0.0, 9.49, 28.17], [6.32, 7.79, 0.0], [4.21, 9.49, 1.37], [4.21, 9.49, 28.17], [-2.11, 5.2, 0.0], [-4.21, 6.93, 1.34], [-4.21, 6.93, 28.21], [2.11, 0.04, 0.0], [0.0, 1.77, 1.34], [0.0, 1.77, 28.21], [2.11, 5.2, 0.0], [0.0, 6.93, 1.34], [0.0, 6.93, 28.21], [6.32, 5.2, 0.0], [4.21, 6.93, 1.34], [4.21, 6.93, 28.21], [-2.11, 6.06, 2.51], [-4.21, 7.76, 3.78], [-2.11, 9.48, 4.95], [-4.21, 6.03, 6.18], [-2.11, 7.76, 7.38], [-4.21, 9.47, 8.58], [-2.11, 6.02, 9.81], [-4.25, 7.74, 10.95], [-2.04, 9.63, 12.12], [-4.3, 5.84, 13.48], [-1.94, 7.55, 15.03], [-4.2, 5.98, 16.18], [-2.1, 9.4, 17.32], [-4.2, 7.7, 18.54], [-2.08, 5.98, 19.75], [-4.2, 9.44, 20.95], [-2.1, 7.72, 22.16], [-4.2, 6.01, 23.37], [-2.1, 9.46, 24.59], [-4.21, 7.74, 25.77], [-2.1, 6.05, 27.04], [2.11, 0.9, 2.51], [-0.0, 2.6, 3.77], [2.1, 4.32, 4.96], [0.0, 0.87, 6.17], [2.11, 2.59, 7.38], [0.0, 4.31, 8.6], [2.11, 0.86, 9.81], [0.0, 2.58, 10.99], [2.1, 4.29, 12.26], [0.01, 0.87, 13.4], [2.04, 2.51, 14.8], [0.0, 0.82, 16.14], [2.16, 4.23, 17.27], [0.01, 2.54, 18.55], [2.12, 0.83, 19.73], [0.02, 4.28, 20.95], [2.12, 2.56, 22.16], [0.01, 0.85, 23.37], [2.11, 4.3, 24.59], [0.0, 2.58, 25.77], [2.11, 0.89, 27.04], [2.1, 6.06, 2.51], [-0.0, 7.76, 3.77], [2.1, 9.48, 4.95], [-0.0, 6.03, 6.18], [2.1, 7.75, 7.38], [-0.0, 9.47, 8.58], [2.1, 6.02, 9.81], [0.0, 7.74, 11.0], [2.08, 9.42, 12.27], [-0.02, 6.02, 13.43], [2.09, 7.69, 14.78], [0.05, 5.94, 16.18], [2.13, 9.4, 17.3], [0.03, 7.7, 18.56], [2.13, 5.99, 19.73], [0.01, 9.44, 20.95], [2.12, 7.72, 22.16], [0.01, 6.01, 23.37], [2.11, 9.46, 24.59], [0.0, 7.74, 25.77], [2.11, 6.05, 27.04], [6.32, 6.06, 2.51], [4.21, 7.76, 3.77], [6.32, 9.48, 4.96], [4.21, 6.03, 6.17], [6.32, 7.77, 7.37], [4.2, 9.46, 8.6], [6.31, 6.06, 9.76], [4.2, 7.73, 10.98], [6.31, 9.44, 12.27], [4.21, 6.0, 13.41], [6.35, 7.66, 14.78], [4.22, 5.97, 16.1], [6.34, 9.39, 17.3], [4.23, 7.7, 18.54], [6.33, 6.0, 19.73], [4.23, 9.44, 20.95], [6.33, 7.72, 22.16], [4.22, 6.01, 23.37], [6.32, 9.46, 24.59], [4.22, 7.74, 25.77], [6.32, 6.05, 27.04], [-2.11, 8.62, 2.48], [-4.21, 5.18, 3.73], [-2.11, 6.9, 4.95], [-4.21, 8.62, 6.18], [-2.11, 5.18, 7.42], [-4.2, 6.88, 8.6], [-2.1, 8.59, 9.85], [-4.23, 10.3, 11.06], [-3.07, 7.77, 13.02], [-4.16, 8.57, 15.83], [-2.09, 6.81, 17.35], [-4.19, 10.27, 18.47], [-2.1, 8.58, 19.71], [-4.2, 6.86, 20.93], [-2.09, 5.14, 22.17], [-4.2, 8.59, 23.37], [-2.1, 6.88, 24.6], [-4.21, 5.17, 25.82], [-2.1, 8.62, 27.06], [2.11, 3.46, 2.48], [0.0, 0.02, 3.73], [2.1, 1.74, 4.95], [-0.0, 3.46, 6.18], [2.1, 0.01, 7.39], [-0.0, 1.73, 8.6], [2.09, 3.46, 9.84], [-0.02, 5.18, 11.08], [2.14, 1.74, 12.33], [0.01, 3.43, 13.43], [2.08, 5.1, 14.73], [0.01, 3.38, 16.11], [2.12, 1.68, 17.24], [0.04, 5.1, 18.5], [2.12, 3.41, 19.7], [0.01, 1.69, 20.94], [2.12, -0.01, 22.16], [0.01, 3.43, 23.37], [2.11, 1.72, 24.6], [0.0, 0.01, 25.82], [2.11, 3.46, 27.06], [2.11, 8.62, 2.48], [-0.0, 5.18, 3.73], [2.1, 6.9, 4.95], [-0.0, 8.62, 6.18], [2.1, 5.17, 7.39], [-0.01, 6.88, 8.62], [2.08, 8.6, 9.85], [0.05, 10.33, 11.02], [2.09, 6.86, 12.3], [-0.1, 8.58, 13.43], [2.06, 10.27, 14.79], [0.04, 8.57, 16.13], [2.14, 6.82, 17.24], [0.0, 10.28, 18.49], [2.12, 8.57, 19.72], [0.02, 6.85, 20.95], [2.12, 5.14, 22.16], [0.01, 8.59, 23.37], [2.11, 6.88, 24.6], [0.0, 5.17, 25.82], [2.11, 8.62, 27.06], [6.32, 8.62, 2.48], [4.21, 5.18, 3.73], [6.32, 6.9, 4.95], [4.21, 8.62, 6.18], [6.32, 5.18, 7.38], [4.21, 6.88, 8.59], [6.32, 8.62, 9.84], [4.23, 10.33, 11.07], [6.31, 6.94, 12.31], [4.21, 8.48, 13.42], [6.34, 10.23, 14.76], [4.23, 8.55, 16.1], [6.32, 6.81, 17.22], [4.23, 10.28, 18.51], [6.33, 8.57, 19.72], [4.23, 6.86, 20.94], [6.33, 5.14, 22.16], [4.22, 8.59, 23.37], [6.32, 6.88, 24.6], [4.22, 5.17, 25.82], [6.32, 8.62, 27.07], [-2.1, 10.14, 14.71]]}, "notes_on_the_results": {"doubts": ["For Ni in place of Al, with one Al vacancy, at the boundary: its route along [11-1] passes a form with an atom on another element's site, and such routes weren't sought systematically."]}, "run_times": ["search for forms and paths on the learned potential PET-MAD (191 atoms): 1,361 s on 16 vCPUs (Intel Xeon 6975P-C).", "r²SCAN relaxations of forms, paths and saddles in the DFT code, 22 runs (191 atoms): 35 to 115 s each on one H100.", "force constants on the learned potential PET-MAD, from which DFT's optimiser starts, 20 runs (191 atoms): 53 to 230 s each on 8 vCPUs (AMD EPYC 9755).", "search for forms and paths on the learned potential PET-MAD, 9 runs (127 to 191 atoms): 2 to 672 s each on 8 vCPUs (AMD EPYC, AMD EPYC 9755, Intel Xeon).", "r²SCAN single point, with a search for lower electronic states, in the DFT code, 23 runs (127 to 432 atoms): 36 to 285 s each on one H100.", "PBEsol stresses of the perfect crystal, for its lattice, in the DFT code (2 atoms): 10 s on 16 vCPUs (AMD EPYC).", "PBEsol single point, with a search for lower electronic states, in the DFT code, 6 runs (127 to 191 atoms): 20 to 51 s each on one H100.", "RPBE stresses of the perfect crystal, for its lattice, in the DFT code (2 atoms): 8 s on 16 vCPUs (AMD EPYC).", "RPBE single point, with a search for lower electronic states, in the DFT code, 6 runs (127 to 191 atoms): 27 to 39 s each on one H100.", "PBEsol single point, with a search for lower electronic states, in the DFT code, 2 runs (128 to 192 atoms): 87 to 437 s each on 16 vCPUs (AMD EPYC).", "RPBE single point, with a search for lower electronic states, in the DFT code, 2 runs (128 to 192 atoms): 80 to 378 s each on 16 vCPUs (AMD EPYC).", "r²SCAN relaxations of forms, paths and saddles in the DFT code, 5 runs (127 atoms): 756 to 4,004 s each on 8 vCPUs (AMD EPYC 9755).", "r²SCAN relaxation (127 atoms): 610 s on 8 vCPUs (AMD EPYC 9755).", "r²SCAN relaxation (431 atoms): 61 s on one H100."]}